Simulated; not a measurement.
{"formula": "Sr2Mg12Ag5", "space_group": "R-3m", "property": "plasma frequency and Fermi velocity", "method": {"name": "r²SCAN", "program": "The DFT code and BoltzTraP2 26.3.1", "known_error": "In our tests on 28 metals, its plasma frequencies missed the measured ones by 13% in the median and were mostly too high, most of all in the magnets Fe and FeSn, at 1.7 and 2.6 times the measured."}, "notes": ["BoltzTraP2 interpolated the bands from 9486 irreducible k-points. The sums over the Fermi surface are at 300 K, without spin–orbit coupling. The plasma frequency is Drude's, unscreened. All electrons are taken to have one mean free path λ, which isn't calculated. Correlations that make electrons heavier are left out."], "values": {"plasma_frequency_eV": 4.08, "rms_fermi_velocity_1e5_m_per_s": 6.0, "resistivity_times_mean_free_path_1e-16_ohm_m2": 19.2, "lowest_plasma_frequency_eV": 3.93, "highest_plasma_frequency_eV": 4.36, "resistivity_times_mean_free_path_along_best_axis_1e-16_ohm_m2": 17.8, "resistivity_times_mean_free_path_along_worst_axis_1e-16_ohm_m2": 20.0}, "structure": {"cell": {"a": 10.148, "c": 14.718}, "sites": [["Sr", "6c", 0, 0, 0.3463], ["Mg", "18f", 0.2877, 0, 0], ["Mg", "18h", 0.154, 0.846, 0.183], ["Ag", "6c", 0, 0, 0.0976], ["Ag", "9d", 0.5, 0, 0.5]], "relaxed_in": "r²SCAN", "starting_structure": "a calculated one from the Alexandria database"}, "ground_state": {"method": "r²SCAN", "program": "dft", "energy_above_hull_meV_per_atom": 48, "magnetic_order": "none"}, "notes_on_the_results": {"notes": ["The plasma frequency is 3.93 eV in the ab plane and 4.36 along c, with a root mean square of 4.08. On their own k-mesh, these sums have 0.41 states per eV and atom at the Fermi level.", "The resistivity times λ is 20.0 × 10⁻¹⁶ Ω m² in the ab plane and 17.8 along c, with a harmonic mean of 19.2."]}, "run_times": {"this_property": ["r²SCAN single point with band energies, 24 runs (19 atoms, 108 k-points): from 10 s (bands at 26 k-points) to 3.2 min (bands at 949 k-points) on 16 vCPUs, summing to 33 min.", "BoltzTraP2, band interpolation and Boltzmann transport, 4 runs (19 atoms, 9 bands): from 3 s (26 irreducible k-points) to 12 s (1,089 irreducible k-points) on 4 vCPUs (AMD EPYC), summing to 24 s.", "BoltzTraP2, band interpolation and Boltzmann transport, 2 runs (19 atoms, 9 bands): 51 s (3,322 irreducible k-points) and 6.1 min (9,486 irreducible k-points) on 32 vCPUs (AMD EPYC).", "Together these used 13 vCPU-hours."]}}